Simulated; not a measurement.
{"formula": "Hf4Rh5In", "space_group": "P4/mmm", "property": "optical response and colour of a metal", "method": {"name": "r²SCAN", "program": "dft", "known_error": "In our tests on 21 metals, its reflectance near 633 nm missed the measured one by 4 percentage points in the median, but by 19 to 28 in copper, TiN and AuAl₂, and in an earlier test by 38 in VN."}, "notes": ["The spectrum is that of independent particles, without local fields or spin–orbit coupling. The free electrons' damping isn't calculated, but taken as 0.1 eV. The transitions between bands are smeared by 0.1 eV, and their lifetimes, which would smooth peaks and dips, are left out.", "A reflectance is a flat surface's at normal incidence, and the colour is that of its mirror reflection in daylight. They and ε are means over polarisations. The film is free-standing and has that mean ε, and the sunlight is AM1.5G. The sphere is far smaller than the wavelength, and a value for a range is a mean over photon energy. The dip is the lowest clear local minimum from 390 to 750 nm, and its place is only rough.", "The lowest plasmon is taken as the first energy at which ε₁ rises through zero with an ε₂ under 2, or under 5 if that zero is sharp. The strongest peak of energy loss can lie far higher. Over 8 eV ε₁ often grazes zero, so the plasmon can be many eV wide, and another zero could have counted. Its energy hasn't been tested against measurement."], "structure": {"cell": {"a": 3.319, "c": 15.534}, "sites": [["Hf", "2g", 0, 0, 0.1003], ["Hf", "2g", 0, 0, 0.3034], ["Rh", "1c", 0.5, 0.5, 0], ["Rh", "2h", 0.5, 0.5, 0.2006], ["Rh", "2h", 0.5, 0.5, 0.3965], ["In", "1b", 0, 0, 0.5]], "relaxed_in": "r²SCAN", "starting_structure": "a calculated one from the Alexandria database"}, "values": {"unscreened_plasma_energy_of_free_electrons_eV": 4.93, "least_unscreened_plasma_energy_over_polarisations_eV": 1.96, "polarisation_of_plasmon_and_onset": "across c", "lowest_plasmon_eV": 12.4, "interband_onset_eV": null, "reflectance_percent": {"450 nm": 38, "550 nm": 39, "633 nm": 46, "650 nm": 49}, "permittivity_at_633_nm": {"ε1": -0.72, "ε2": 11}, "dip_in_reflectance": {"wavelength_nm": 410, "reflectance_percent": 38}, "interband_ε2": {"0.5 eV": 40, "0.75 eV": 26, "1 eV": 27, "1.25 eV": 19, "1.5 eV": 17, "2 eV": 11, "3 eV": 11, "5 eV": 13}, "plasmonic_quality_−ε1/ε2_at_633_nm": 0.06, "colour_CIELAB": {"L*": 69, "a*": 4, "b*": 2, "C*": 4}, "sunlight_absorbed_by_an_opaque_piece_percent": 44, "daylight_through_a_10_nm_film_percent": 38, "width_of_hyperbolic_range_eV": 0.0, "absorption_of_a_small_sphere_in_water_um2_per_um3": {"400 to 700 nm": 16, "700 to 1350 nm": 7.1}, "mean_interband_ε2_from_800_to_2500_nm": 24}, "ground_state": {"method": "r²SCAN", "program": "dft", "energy_above_hull_meV_per_atom": 65, "magnetic_order": "none"}, "notes_on_the_results": {"notes": ["The free electrons' plasma energy is 4.93 eV (5.9 across c and 2.0 along c). The plasmon is given for light polarised across c, where the crystal conducts best. That polarisation's ε₁ first rises through zero at 2.04 eV, but with an ε₂ of 8.5 that is too damped to count as a plasmon. The lowest zero that is sharp, or has little loss, is the plasmon at 12.40 eV.", "Up to 8 eV, the mean ε₂ of the transitions between bands has a local peak of 16 at 4.1 eV. For light polarised across c, the ε₂ of the transitions between bands is already over 1 at 0.3 eV, the lowest energy that is looked at, so no onset is given. A clear window, in which it stays under 1 just above the plasmon, is looked for only where the plasmon lies under 5 eV.", "At 633 nm, by axis, ε is −1.6 + 9.1i across c and 1.1 + 16i along c. Depending on the polarisation, it reflects 45% across c and 49% along c, a contrast of 4 points.", "Between 0.5 and 5 eV, a small sphere of it in water absorbs with its most prominent peak at 2.00 eV, where its cross-section for each volume is 19 μm² per μm³ and ε is −0.75 + 8.7i for the polarisation that absorbs most. By 5 eV that cross-section has risen further, to 39. The sphere's plasmon needs ε₁ near −3.5 and a small ε₂.", "From 0.46 eV to 1.15 eV, ε₁ is negative for one polarisation and positive for another, and that is the widest of several such stretches. But to count as hyperbolic it has to be larger in size than ε₂ in both, and no such range is 0.05 eV wide. Within that stretch it comes nearest at 0.92 eV, where ε is −36 + 23i across c and 18 + 42i along c."]}, "run_times": {"this_property": ["r²SCAN single point with independent-particle optics (10 atoms, 324 k-points, 162-point k-mesh for the optics, 202 bands, k·p interpolation between the k-points): 95 s on 4 vCPUs (AMD EPYC)."]}}